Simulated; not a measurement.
{"formula": "Ba2Co9O14", "space_group": "R-3", "property": "magnetic ground state among collinear orders", "method": {"name": "r²SCAN+U (U = 2.3 eV on Co)", "program": "dft", "known_error": "On oxides and halides with a U in our tests, it told rightly whether a magnet has a net moment or is an antiferromagnet in 158 of 184, missed measured ordered moments by 0.3 μB on average, and gave an order to 10 of 11 that really have none. Its competing phases and elements may have used one too. Put on one zero, their energies agreed within 0.13 meV per atom in nine of ten, but about one magnetic run in fifty ended in another state."}, "notes": ["The moments are spins alone, and a site's is that within a sphere whose radius is about 0.4 of its atom's shortest bond.", "A label such as Co1 counts that element's sites, in the structure's order.", "In our tests on oxides, the gap in r²SCAN with a U missed measured ones by 0.5 eV on average, and was about as often too wide as too narrow.", "With a U, an order of the d orbitals can distort a crystal far more than it really does."], "caution": "Some of these results are doubtful; see the notes after them.", "structure": {"cell": {"a": 5.701, "c": 28.985}, "sites": [["Ba", "6c", 0, 0, 0.3824], ["Co", "3a", 0, 0, 0], ["Co", "3b", 0, 0, 0.5], ["Co", "6c", 0, 0, 0.0871], ["Co", "6c", 0, 0, 0.2662], ["Co", "9d", 0.5, 0, 0.5], ["O", "6c", 0, 0, 0.1998], ["O", "18f", 0.0265, 0.5127, 0.796], ["O", "18f", 0.0362, 0.5143, 0.6226]], "relaxed_in": "r²SCAN+U (U = 2.3 eV on Co)", "starting_structure": "a measured one from the Crystallography Open Database"}, "values": {"magnetic_order": "ferromagnetic", "kind_of_order_is_decided_in_this_method": true, "net_moment_μB_per_formula_unit": 9.0, "magnetisation_T": 0.39, "site_moments_μB": {"Co1": 0.2, "Co2": 2.57, "Co3": 0.11, "Co4": 2.41, "O1": 0.04}, "list_of_orders": [{"order": "spins opposed in all of the Co2–Co4 pairs at 4.38 Å and none of the Co4–Co4 pairs at 5.10 Å", "energy_meV_per_magnetic_atom": -3.8}, {"order": "parallel spins", "energy_meV_per_magnetic_atom": 0}, {"order": "spins opposed in 2/3 of the Co2–Co4 pairs at 4.38 Å and 2/3 of the Co4–Co4 pairs at 5.10 Å", "energy_meV_per_magnetic_atom": 2.7}]}, "measured": ["The measured magnetic order is antiferromagnetic, by neutron diffraction, on a powder, at low temperature (quoted by Cheng et al., Physical Review B, 2012).", "A real order can be non-collinear, or repeat over a longer distance than any of the few arrangements that are calculated."], "ground_state": {"method": "r²SCAN+U", "program": "dft", "energy_above_hull_meV_per_atom": 10}, "notes_on_the_results": {"notes": ["By their coarse meshes of k-points, the list's energies can be several meV off.", "The crystal's structure is within 0.1 Å of space group R-3m.", "The crystal's relaxation began in space group R-3m with 25 atoms in the primitive cell, and didn't keep that symmetry.", "The pairs that O bridges at over 140° are Co–O–Co at 3.82 Å (159°).", "This is the lowest state found from 16 collinear starts. The list's distances and energies, per magnetic atom, are from rougher runs with fewer k-points, on the structure relaxed from parallel spins. With the two compared states relaxed and with the full k-points, the best other state lies 5.2 meV per magnetic atom higher. The list leaves out further states, from +3.1 up. The atoms that count as magnetic here are 1/3 of the Co.", "The electrons with a U may settle in several states, and this is the lowest that a search found in this cell. The orbitals with a U have less symmetry than the starting structure, and the atoms were free to follow. A run that starts from free atoms' orbitals, with high parallel spins, ends instead in a metal. Before DFT's relaxation, which may have begun from a structure that a learned potential had relaxed, that lies 276 meV per atom above the lowest state that a search of the orbitals finds."]}}